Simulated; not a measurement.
{"formula": "SrTiSiO5", "space_group": "C2/c", "property": "point defect", "of": {"defect": "P on Si's site"}, "method": {"name": "r²SCAN supercell at one k-point, searched from several starting structures in PBEsol, corrected for its size, and set against HSE06's band edges", "program": "VASP 6.6.1, with our DFT code for the band edges and the permittivity, and pydefect 0.10.1 for the correction"}, "notes": ["Only the nearest neighbours are listed, so longer bonds may be left out. In such a compound of Ti, HSE06's gap may be too wide as well as too narrow, and the levels' depths err with it. The edges' error also passes into the formation energies of charged states, and of those with a shallow or localised carrier.", "The remaining notes are on the crystal's structure and ground state.", "In a wide-gap oxide of Ti, V, Nb, Ta, Mo or W, the gap in r²SCAN is typically 0 to 15% below the measured edge of absorption, by our tests."], "caution": "Some of these results are doubtful; see the notes after them.", "structure": {"cell": {"a": 6.701, "b": 8.917, "c": 7.115, "beta": 113.64}, "sites": [["Sr", "4e", 0, 0.3314, 0.25], ["Ti", "4a", 0, 0, 0], ["Si", "4e", 0, 0.6858, 0.25], ["O", "4e", 0, 0.0611, 0.25], ["O", "8f", 0.0929, 0.2091, 0.6133], ["O", "8f", 0.1892, 0.4262, 0.9047]], "relaxed_in": "r²SCAN", "starting_structure": "a calculated one from the Alexandria database"}, "values": {"host_band_gap_eV": 4.52, "stable_charges": [1], "further_charges_may_be_stable": true, "transition_levels": [], "formation_energy_with_fermi_level_at_valence_band_top_eV": {"+1": -3.37}, "formation_energy_with_fermi_level_in_mid_gap_eV": -1.11, "growth_for_these_energies": {"favours_the_defect": "most", "chemical_potentials_from_elements_at_0_K_eV": {"P": -0.11, "Si": -1.46}, "in_equilibrium_with": ["solid SrSiO₃ from the Materials Project", "solid Sr₄Ti₅Si₄O₂₂ from the Materials Project", "solid SiO₂ from the Materials Project", "solid TiP from the Materials Project", "solid Sr₃(PO₄)₂ from the Materials Project"]}}, "ground_state": {"method": "r²SCAN", "program": "our DFT code", "energy_above_hull_meV_per_atom": 4, "magnetic_order": "none"}, "notes_on_the_results": {"notes": ["Charges from +1 to −1 were calculated, in a supercell of 80 atoms whose images lie 10.0 Å apart. There, at one mean-value k-point, away from Γ, VASP relaxed nine defect structures with PBEsol, and then, with r²SCAN, the best at each charge that the defect held. A relaxation stops, often at its first step in the second functional, once it is predicted to gain under 4 meV more in the first or 8 meV in the second, and that gain is counted. One that runs out of steps may have up to 50 meV left. The size correction (after Kumagai and Oba) uses a static permittivity of 15 to over 200 by axis.", "Aligned by the mean electrostatic potential, HSE06's valence-band top lies 0.75 eV below r²SCAN's, and its conduction-band bottom 0.45 eV above r²SCAN's, whose gap is 3.31 eV with the supercell's settings. Unless it is said below, a deep level stays put while those edges move, so its depth changes by that edge's shift.", "It isn't known whether the defect can turn negative.", "At a charge of +1, it has 4 O at 1.55 Å, where Si had 4 O at 1.64 Å. At a charge of 0 the defect has the localised electron. 88% of its orbital is on one Ti. The Ti's 6 bonds to O, of 1.85 to 2.23 Å, lengthen by between 0.00 and 0.13 Å.", "These energies put the crystal 4 meV per atom above its competing phases of other formulas, which is within the functional's error, so it is taken as level with them, which narrows the chemical potentials' range or fixes them.", "The following capture's numbers are only for information, and aren't settled, since the energy of one of its two charges isn't. At a charge of 0 the defect can capture a hole from the valence-band top, which frees 3.73 eV. The atoms then move, by 1.7 amu^½ Å in mass-weighted distance, and give 0.93 eV to phonons, so the emission peaks at 2.80 eV. Of that relaxation, 0.39 eV is the correction for the cell's size, mostly for the ions' polarisation beyond it. The motion and its forces are only those within the cell. By the forces that set off that motion, the phonons' mean energy is 94 meV, and so the Huang–Rhys factor is 9.9. That makes the band 0.70 eV wide at half its height in the cold, and 0.71 eV at 300 K. The two states' parabolas cross 2.1 eV up, which is the classical barrier to capture without light. Any error in HSE06's gap passes into these energies.", "An electron traps itself beside it by 0.79 eV, and in the perfect crystal by 0.64 eV, so the defect hardly binds it, and the energy and levels at a charge of 0 aren't counted.", "These numbers aren't settled, and are only for information. With the Fermi level at the valence-band top, the formation energy came out at 0.36 eV at a charge of 0 and 7.33 eV at −1. A localised carrier's energy is from an orbital of the distorted cell without it, and moves with its band edge from r²SCAN to HSE06. Counted from the valence-band top, the runs put the level (+1/0) at 3.73 eV.", "O₂ is taken as no richer than at 1000 K and 1 bar, and all else is at 0 K. With the Fermi level less than 3.37 eV above the valence-band top its energy is below zero, so it would form until it had pushed the Fermi level back."], "on_the_method": {"known_error": "Twenty donors' levels were 0.15 eV from measured ones on average, but the seven deeper than 0.1 eV were 0.4 off and the worst 1.4; formation energies were 0.5 eV off for Schottky and Frenkel pairs, nearly all in halides, and a like calculation of neutral oxygen vacancies was 0.8 eV off."}}, "run_times": {"this_property": ["Our DFT code, r²SCAN single point (16 atoms, 48 k-points): 9 s on 4 vCPUs (AMD EPYC).", "Our DFT code, HSE06 single point with band energies (16 atoms, 30 k-points, bands at 5 k-points): 71 s on 16 vCPUs (AMD EPYC).", "Our DFT code, r²SCAN single point with band energies (16 atoms, 120 k-points, bands at 4 k-points): 14 s on 4 vCPUs (AMD EPYC).", "Our DFT code, r²SCAN DFPT Γ-point phonons, permittivity and Born charges with their ground state (16 atoms, 48 k-points, further k-points of its own for the field's response): 31 s on 16 vCPUs (AMD EPYC).", "Our DFT code, r²SCAN DFPT Γ-point phonons with their ground state (16 atoms, 192 k-points): 63 s on 16 vCPUs (AMD EPYC).", "pydefect, finite-size charge corrections, 13 runs: 2 to 5 s each on 4 vCPUs (Intel Xeon), summing to 41 s.", "Its runs, timed or not, include those on the perfect crystal, and any on an element, but not those behind its hull of competing phases."]}}